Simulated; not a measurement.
{"material": "amorphous B₀.₇Ga₀.₃O₁.₅ on monolayer MoS₂", "family": "amorphous insulators on monolayer channels", "design": {"channel": "MoS2", "host": "B", "guest": "Ga", "share": 0.3, "nitrogen": 0}, "what": "one cell of amorphous B₀.₇Ga₀.₃O₁.₅", "formula": "Ga15B35O75", "method": "Quenched from the melt with the learned potential PET-MAD, which also gave the vibrations, and relaxed with its cell in r²SCAN (our DFT code). The gap with vibrations is from one snapshot, so its difference from the gap at rest is noisy. A gap is at Γ. It passes over one filled level for every 20 anions, and up to as many empty ones that are spread over fewer than ten atoms. The optical permittivity is from r²SCAN in VASP.", "check_against_measurements": {"summary": "This method failed its check, against 20 barriers for holes by photoemission on MoS₂ and WS₂ of one or more layers. A change of insulator was 1.31 eV off (root mean square), where 0.5 was allowed and predicting no change gives 1.28. The values were 1.0 eV off, and the worst, one each of TiO₂ and ZnO, 2.5 eV. Three changes of channel on silica were 0.95 eV off, against 0.57. Six conduction edges by internal photoemission were from 0.4 eV too low to 1.4 eV too high. These figures are from before hydrogen was tethered to the anions in the melt. The channel's gap, which the barrier for electrons subtracts, is unchecked, as are the density, the permittivity and the bonds.", "properties": {}}, "caveats": ["By our own rule, a cell is partly crystallised if its cations' strongest Bragg peak is over half a perfect crystal's. Glassy ones have 0.15 to 0.4 of it, and some lie between.", "The hybrid's gaps of these glasses can miss those of real films by about 2 eV either way. Silica's is 9.9 eV against a measured 8.9 (Afanas'ev and Stesmans, 2000)."], "quench_ps": 14.7, "partly_crystallised": false, "density_g_cm3": 2.392, "optical_permittivity_zz": 2.195, "gap_ev": {"r2scan": 4.312, "hse06": 5.539, "dielectric_dependent_pbe0": 8.491, "dielectric_dependent_pbe0_with_vibrations": 8.137}, "cations": {"B": {"anions_around": 3.029, "median_bond_angstrom": 1.368}, "Ga": {"anions_around": 4.2, "median_bond_angstrom": 1.847}}, "largest_force_left_ev_angstrom": 0.05, "structure_from_learned_potential": {"lattice_angstrom": [[12.234, 0.0, 0.0], [0.0, 12.234, 0.0], [0.0, 0.0, 12.234]], "sites_fractional": [["Ga", 0.5695, 0.5365, 0.0704], ["O", 0.8507, 0.0963, 0.2003], ["O", 0.2084, 0.4509, 0.4695], ["O", 0.827, 0.6834, 0.3127], ["O", 0.8861, 0.8674, 0.3132], ["O", 0.4566, 0.5229, 0.1576], ["O", 0.8373, 0.9454, 0.0889], ["Ga", 0.1968, 0.6564, 0.5832], ["O", 0.3385, 0.8767, 0.1729], ["O", 0.5148, 0.3099, 0.8351], ["O", 0.4181, 0.0436, 0.2313], ["O", 0.5103, 0.185, 0.3225], ["O", 0.9698, 0.6862, 0.9163], ["O", 0.0877, 0.2412, 0.1797], ["B", 0.1069, 0.5307, 0.7537], ["O", 0.0846, 0.9661, 0.1992], ["B", 0.8239, 0.4765, 0.7557], ["B", 0.0179, 0.6883, 0.47], ["Ga", 0.8192, 0.2433, 0.2256], ["Ga", 0.7073, 0.6247, 0.2621], ["O", 0.0831, 0.0967, 0.0551], ["B", 0.794, 0.0416, 0.1155], ["Ga", 0.5927, 0.6533, 0.5078], ["B", 0.0501, 0.1977, 0.0847], ["B", 0.4185, 0.3573, 0.7974], ["Ga", 0.58, 0.2283, 0.683], ["B", 0.3474, 0.1859, 0.7138], ["O", 0.835, 0.4756, 0.6473], ["O", 0.8461, 0.2212, 0.881], ["B", 0.0436, 0.3061, 0.2598], ["B", 0.0741, 0.7312, 0.1641], ["B", 0.8921, 0.764, 0.273], ["O", 0.6977, 0.5777, 0.1282], ["O", 0.7975, 0.3937, 0.8214], ["Ga", 0.3949, 0.7111, 0.6739], ["Ga", 0.4394, 0.8669, 0.4707], ["B", 0.4194, 0.1196, 0.3144], ["O", 0.673, 0.1744, 0.4291], ["O", 0.5277, 0.6658, 0.9712], ["O", 0.1043, 0.7275, 0.0558], ["B", 0.7833, 0.2806, 0.8082], ["O", 0.677, 0.2618, 0.2573], ["B", 0.9328, 0.8037, 0.6126], ["O", 0.1695, 0.0127, 0.5656], ["Ga", 0.2315, 0.7505, 0.3603], ["O", 0.478, 0.7468, 0.5527], ["B", 0.5813, 0.4334, 0.5765], ["O", 0.1495, 0.7198, 0.243], ["O", 0.5123, 0.8652, 0.9662], ["O", 0.4497, 0.1348, 0.7048], ["B", 0.3045, 0.5063, 0.7516], ["B", 0.1185, 0.404, 0.4234], ["O", 0.2587, 0.7769, 0.658], ["B", 0.7869, 0.4597, 0.5465], ["B", 0.5084, 0.7719, 0.021], ["O", 0.8452, 0.4926, 0.4579], ["O", 0.7035, 0.0881, 0.0658], ["O", 0.2505, 0.0437, 0.1354], ["O", 0.2798, 0.629, 0.4562], ["B", 0.6953, 0.1936, 0.0351], ["O", 0.9791, 0.2563, 0.0197], ["O", 0.021, 0.519, 0.8269], ["B", 0.6502, 0.897, 0.4392], ["B", 0.6521, 0.0882, 0.4958], ["O", 0.6138, 0.5876, 0.8142], ["O", 0.9326, 0.724, 0.5308], ["O", 0.5362, 0.5339, 0.5738], ["O", 0.5897, 0.62, 0.3566], ["B", 0.2906, 0.5172, 0.4291], ["B", 0.7531, 0.7793, 0.5711], ["O", 0.5255, 0.347, 0.6164], ["O", 0.5898, 0.1002, 0.5892], ["O", 0.8259, 0.8444, 0.622], ["O", 0.3221, 0.5781, 0.6678], ["O", 0.5556, 0.8931, 0.3828], ["Ga", 0.9393, 0.9462, 0.1999], ["O", 0.477, 0.7283, 0.7965], ["O", 0.5265, 0.9515, 0.7147], ["B", 0.2007, 0.0424, 0.6693], ["O", 0.1428, 0.7678, 0.8735], ["B", 0.8763, 0.2483, 0.9842], ["O", 0.7008, 0.8122, 0.827], ["O", 0.3424, 0.2898, 0.7532], ["Ga", 0.4501, 0.5818, 0.2883], ["O", 0.1848, 0.9826, 0.7593], ["O", 0.2022, 0.4796, 0.7843], ["O", 0.9634, 0.7475, 0.1849], ["Ga", 0.1441, 0.8421, 0.7454], ["O", 0.6125, 0.2298, 0.9745], ["B", 0.957, 0.4982, 0.452], ["O", 0.0113, 0.5902, 0.4162], ["O", 0.4176, 0.9919, 0.5592], ["B", 0.4897, 0.0316, 0.6446], ["O", 0.3353, 0.1281, 0.3867], ["O", 0.0186, 0.4092, 0.4769], ["B", 0.4034, 0.79, 0.1961], ["O", 0.9339, 0.3197, 0.2745], ["O", 0.3949, 0.4653, 0.8066], ["O", 0.1222, 0.3544, 0.3242], ["O", 0.3008, 0.8795, 0.4142], ["O", 0.6992, 0.9895, 0.4731], ["O", 0.6935, 0.7974, 0.4759], ["O", 0.7898, 0.2619, 0.0612], ["O", 0.3748, 0.4846, 0.3701], ["B", 0.1401, 0.0327, 0.1309], ["B", 0.6185, 0.2068, 0.3345], ["O", 0.2552, 0.142, 0.6767], ["B", 0.5378, 0.6524, 0.8569], ["B", 0.5708, 0.3272, 0.9345], ["O", 0.5799, 0.4232, 0.9792], ["B", 0.0735, 0.7293, 0.9489], ["O", 0.842, 0.5835, 0.8073], ["O", 0.4898, 0.7605, 0.131], ["O", 0.6862, 0.4182, 0.5333], ["Ga", 0.2817, 0.0241, 0.4742], ["O", 0.1151, 0.7446, 0.4739], ["O", 0.0911, 0.5897, 0.6621], ["Ga", 0.7239, 0.6813, 0.772], ["Ga", 0.566, 0.8695, 0.8266], ["B", 0.9496, 0.6003, 0.8531], ["O", 0.7131, 0.683, 0.6164], ["O", 0.717, 0.232, 0.7378], ["B", 0.3353, 0.9881, 0.1815], ["O", 0.3793, 0.7224, 0.2836], ["O", 0.0126, 0.8306, 0.6784]]}, "structure_after_r2scan": {"lattice_angstrom": [[12.163, -0.49, -0.244], [-0.49, 12.355, 0.148], [-0.244, 0.148, 12.146]], "sites_fractional": [["Ga", 0.5563, 0.533, 0.0747], ["O", 0.8574, 0.0957, 0.193], ["O", 0.2067, 0.4524, 0.4918], ["O", 0.8303, 0.6834, 0.3148], ["O", 0.8818, 0.8731, 0.306], ["O", 0.4411, 0.5194, 0.158], ["O", 0.8396, 0.9524, 0.0752], ["Ga", 0.1928, 0.6473, 0.5885], ["O", 0.3404, 0.8727, 0.1637], ["O", 0.5099, 0.3113, 0.8363], ["O", 0.4287, 0.0404, 0.2221], ["O", 0.5161, 0.1812, 0.3298], ["O", 0.9732, 0.6985, 0.9114], ["O", 0.0989, 0.2403, 0.1898], ["B", 0.1, 0.5281, 0.7659], ["O", 0.0897, 0.9734, 0.1959], ["B", 0.8126, 0.4897, 0.7527], ["B", 0.0136, 0.6647, 0.4706], ["Ga", 0.8292, 0.2371, 0.2236], ["Ga", 0.6989, 0.6311, 0.269], ["O", 0.0953, 0.1095, 0.0537], ["B", 0.7991, 0.0445, 0.103], ["Ga", 0.5823, 0.659, 0.5085], ["B", 0.0622, 0.2038, 0.0892], ["B", 0.411, 0.3524, 0.7992], ["Ga", 0.5725, 0.2379, 0.6881], ["B", 0.3412, 0.184, 0.7019], ["O", 0.8183, 0.4813, 0.6442], ["O", 0.8577, 0.2475, 0.8769], ["B", 0.0564, 0.3031, 0.2666], ["B", 0.0678, 0.7381, 0.1657], ["B", 0.8902, 0.7709, 0.2717], ["O", 0.6867, 0.5825, 0.1361], ["O", 0.7856, 0.4099, 0.825], ["Ga", 0.3972, 0.7064, 0.6748], ["Ga", 0.4395, 0.8724, 0.475], ["B", 0.4245, 0.1131, 0.3058], ["O", 0.6843, 0.1687, 0.4321], ["O", 0.5263, 0.6653, 0.9756], ["O", 0.1028, 0.7444, 0.0597], ["B", 0.7813, 0.2974, 0.8107], ["O", 0.6871, 0.2467, 0.2525], ["B", 0.9442, 0.7821, 0.6055], ["O", 0.1654, 0.9957, 0.5483], ["Ga", 0.2296, 0.7406, 0.3623], ["O", 0.4796, 0.7525, 0.5557], ["B", 0.5657, 0.4441, 0.5746], ["O", 0.137, 0.71, 0.2481], ["O", 0.5296, 0.8631, 0.9676], ["O", 0.4423, 0.137, 0.7035], ["B", 0.2959, 0.5007, 0.7664], ["B", 0.1209, 0.3946, 0.4384], ["O", 0.2649, 0.7706, 0.6587], ["B", 0.7733, 0.4568, 0.5412], ["B", 0.5125, 0.7702, 0.0231], ["O", 0.8419, 0.4544, 0.457], ["O", 0.7108, 0.0908, 0.0497], ["O", 0.2599, 0.037, 0.1193], ["O", 0.2837, 0.6296, 0.4662], ["B", 0.7049, 0.1979, 0.0278], ["O", 0.9934, 0.2628, 0.0227], ["O", 0.0145, 0.5284, 0.8384], ["B", 0.6506, 0.9069, 0.45], ["B", 0.6531, 0.0929, 0.5102], ["O", 0.6167, 0.5974, 0.8237], ["O", 0.9306, 0.6997, 0.5281], ["O", 0.5198, 0.5399, 0.5775], ["O", 0.58, 0.6282, 0.3577], ["B", 0.2885, 0.519, 0.4421], ["B", 0.7588, 0.7822, 0.563], ["O", 0.5176, 0.3527, 0.6196], ["O", 0.5837, 0.1134, 0.5927], ["O", 0.8481, 0.8366, 0.6087], ["O", 0.3158, 0.5737, 0.6816], ["O", 0.5558, 0.9063, 0.3886], ["Ga", 0.942, 0.9516, 0.192], ["O", 0.4839, 0.7305, 0.7976], ["O", 0.5217, 0.9616, 0.7215], ["B", 0.1999, 0.0345, 0.6498], ["O", 0.1587, 0.7691, 0.8782], ["B", 0.8896, 0.2613, 0.9837], ["O", 0.7091, 0.8269, 0.8116], ["O", 0.3348, 0.2831, 0.747], ["Ga", 0.4373, 0.5825, 0.2854], ["O", 0.1931, 0.979, 0.7458], ["O", 0.1927, 0.479, 0.8042], ["O", 0.9601, 0.7622, 0.183], ["Ga", 0.1596, 0.8352, 0.7435], ["O", 0.6206, 0.2364, 0.9705], ["B", 0.9543, 0.4688, 0.4564], ["O", 0.007, 0.5658, 0.4221], ["O", 0.4131, 0.9931, 0.5582], ["B", 0.4858, 0.0378, 0.6461], ["O", 0.3322, 0.1149, 0.3657], ["O", 0.0179, 0.3862, 0.4837], ["B", 0.3993, 0.7872, 0.1912], ["O", 0.9474, 0.3181, 0.2724], ["O", 0.3857, 0.4549, 0.8174], ["O", 0.1344, 0.3499, 0.3395], ["O", 0.3012, 0.8724, 0.4092], ["O", 0.6945, 0.9929, 0.508], ["O", 0.6964, 0.8076, 0.4697], ["O", 0.8029, 0.2666, 0.0592], ["O", 0.3628, 0.4878, 0.3762], ["B", 0.1488, 0.038, 0.1245], ["B", 0.628, 0.1987, 0.3355], ["O", 0.251, 0.1392, 0.6497], ["B", 0.5412, 0.6572, 0.862], ["B", 0.5678, 0.328, 0.9385], ["O", 0.5676, 0.4171, 0.9929], ["B", 0.0803, 0.7392, 0.9498], ["O", 0.8414, 0.5971, 0.7973], ["O", 0.4854, 0.7584, 0.1314], ["O", 0.6642, 0.441, 0.5192], ["Ga", 0.2789, 0.0143, 0.4605], ["O", 0.1131, 0.7265, 0.4734], ["O", 0.086, 0.5747, 0.6658], ["Ga", 0.7253, 0.694, 0.7695], ["Ga", 0.5755, 0.8759, 0.8253], ["B", 0.9491, 0.6114, 0.851], ["O", 0.709, 0.6889, 0.6122], ["O", 0.7125, 0.2417, 0.7417], ["B", 0.3422, 0.983, 0.1696], ["O", 0.3704, 0.7182, 0.2787], ["O", 0.0275, 0.7997, 0.6757]]}, "run_times": ["r²SCAN and HSE06 on the channel in our DFT code, 2 runs (3 to 12 atoms): 8 to 30 s each on 16 vCPUs (AMD EPYC, Intel Xeon).", "melt, quench and vibrations of the glass with PET-MAD, 6 runs (125 atoms): 2,180 to 3,093 s each on 4 vCPUs (AMD EPYC).", "r²SCAN relaxation of the glass in our DFT code, 6 runs (125 atoms): 155 to 1,099 s each on 16 vCPUs (AMD EPYC, Intel Xeon).", "levels of the glass in our DFT code, once with HSE06 and twice with dielectric-dependent PBE0, 6 runs (125 atoms): 284 to 524 s each on 16 vCPUs (AMD EPYC).", "melt and quench of the film with PET-MAD, 16 runs (152 atoms): 1,976 to 7,142 s each on 4 vCPUs (AMD EPYC).", "relaxation of the sheet on the film with PET-MAD and D3, 16 runs (188 atoms): 478 to 788 s each on 4 vCPUs (AMD EPYC, Intel Xeon).", "r²SCAN+rVV10 relaxation of the stack in our DFT code, 16 runs (188 atoms): 61 to 130 s each on 16 vCPUs (AMD EPYC)."]}